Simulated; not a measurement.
{"material": "amorphous Ge₀.₆Si₀.₄O₂ on GaN", "family": "amorphous insulators on GaN and silicon carbide", "design": {"channel": "GaN", "host": "Ge", "guest": "Si", "share": 0.4, "nitrogen": 0}, "what": "one periodic stack of amorphous Ge₀.₆Si₀.₄O₂ and GaN(0001), with two interfaces", "formula": "Ga120Ge24H18N120O89Si16", "method": "Quenched from the melt with the learned potential PET-MAD, and partly relaxed in r²SCAN with the channel's inner planes held. The barriers use this stack's line-up, HSE06 edges for the channel, and dielectric-dependent PBE0 edges for the vibrating glass. The channel is two mirrored halves, whose backs are capped with hydrogen and face each other across a gap.", "check_against_measurements": {"summary": "Barriers for holes were compared with 18 photoemission values from three groups, mostly of simple oxides on GaN. A change of insulator within one group's values was 0.63 eV off, against 1.03 eV for predicting no change, but among the metal oxides alone it was hardly better than predicting no change. Barriers for electrons failed the same check (1.6 eV off, no better than no change), and oxynitrides, the interface's own dipole and the other properties are unchecked.", "properties": {"barrier for holes": {"bar": "missed, with an error in a change of 0.63 eV, where 0.5 was allowed and predicting no change gives 1.03", "least_change_taken_as_resolved": "0.65 eV"}}, "failed": {"barrier for electrons": "an error in a change of 1.63 eV, against a bar of 0.50 and 1.60 for predicting no change"}}, "known_limit": "Against 12 measured cases on GaN and SiC, ten of this method's conduction edges were within about 0.8 eV, as often high as low. MgO's was about 3 eV too low, and that of an oxide of Al and Ti 1.5 eV too high. So a change in the barrier for electrons between insulators was no better than predicting none.", "caveats": ["By our own rule, a cell is partly crystallised if its cations' strongest Bragg peak is over half a perfect crystal's. Glassy ones have 0.15 to 0.4 of it, and some lie between.", "The hybrid's gaps of these glasses can miss those of real films by about 2 eV either way. Silica's is 9.9 eV against a measured 8.9 (Afanas'ev and Stesmans, 2000), and MgO's barriers on GaN are 2.3 eV for holes and 0.1 for electrons, against a measured 1.2 and 2.8 (Supardan and colleagues, 2019)."], "quench_ps": 13.8, "partly_crystallised": false, "strongest_bragg_peak_of_the_cations": 0.251, "barriers_ev": {"electrons": 1.823, "holes": 2.825}, "r2scan_gap_at_one_k_point_ev": 2.406, "largest_force_left_ev_angstrom": 0.097, "structure_from_learned_potential": {"lattice_angstrom": [[9.567, 5.524, 0.0], [-9.567, 5.524, 0.0], [0.0, 0.0, 47.64]], "sites_fractional": [["Ga", 0.0092, 0.5058, 0.5942], ["Ga", 0.1684, 0.8388, 0.5888], ["Ga", 0.0039, 0.0037, 0.5857], ["Ga", 0.1714, 0.3354, 0.5899], ["Ga", 0.3187, 0.6552, 0.5902], ["Ga", 0.3388, 0.1681, 0.5846], ["Ga", 0.5037, 0.5014, 0.5883], ["Ga", 0.6661, 0.8357, 0.5868], ["Ga", 0.4985, 0.9928, 0.5914], ["Ga", 0.6744, 0.3374, 0.588], ["Ga", 0.8371, 0.67, 0.5882], ["Ga", 0.8405, 0.1704, 0.5909], ["N", 0.1639, 0.6719, 0.576], ["N", 0.3388, 0.0005, 0.575], ["N", 0.1708, 0.1693, 0.5746], ["N", 0.3375, 0.5009, 0.5754], ["N", 0.4922, 0.825, 0.5763], ["N", 0.5064, 0.3351, 0.5747], ["N", 0.6673, 0.6682, 0.5749], ["N", 0.838, 0.006, 0.5745], ["N", 0.6676, 0.1638, 0.5779], ["N", 0.8365, 0.5026, 0.5752], ["N", 0.0032, 0.8371, 0.5742], ["N", 0.0049, 0.3388, 0.5768], ["Ga", 0.1653, 0.6665, 0.5352], ["Ga", 0.3341, 0.9987, 0.5343], ["Ga", 0.1668, 0.1678, 0.5337], ["Ga", 0.3339, 0.5006, 0.5347], ["Ga", 0.4977, 0.8315, 0.5351], ["Ga", 0.5019, 0.3345, 0.5338], ["Ga", 0.6668, 0.6667, 0.5343], ["Ga", 0.834, 0.0016, 0.534], ["Ga", 0.6667, 0.1655, 0.5355], ["Ga", 0.8347, 0.5006, 0.5348], ["Ga", 0.0005, 0.8332, 0.5339], ["Ga", 0.0006, 0.3351, 0.5357], ["N", 0.0, 0.5, 0.521], ["N", 0.1667, 0.8333, 0.521], ["N", 0.0, 0.0, 0.521], ["N", 0.1667, 0.3333, 0.521], ["N", 0.3333, 0.6667, 0.521], ["N", 0.3333, 0.1667, 0.521], ["N", 0.5, 0.5, 0.521], ["N", 0.6667, 0.8333, 0.521], ["N", 0.5, 0.0, 0.521], ["N", 0.6667, 0.3333, 0.521], ["N", 0.8333, 0.6667, 0.521], ["N", 0.8333, 0.1667, 0.521], ["Ga", 0.0, 0.5, 0.4799], ["Ga", 0.1667, 0.8333, 0.4799], ["Ga", 0.0, 0.0, 0.4799], ["Ga", 0.1667, 0.3333, 0.4799], ["Ga", 0.3333, 0.6667, 0.4799], ["Ga", 0.3333, 0.1667, 0.4799], ["Ga", 0.5, 0.5, 0.4799], ["Ga", 0.6667, 0.8333, 0.4799], ["Ga", 0.5, 0.0, 0.4799], ["Ga", 0.6667, 0.3333, 0.4799], ["Ga", 0.8333, 0.6667, 0.4799], ["Ga", 0.8333, 0.1667, 0.4799], ["N", 0.1667, 0.6667, 0.4665], ["N", 0.3333, 1.0, 0.4665], ["N", 0.1667, 0.1667, 0.4665], ["N", 0.3333, 0.5, 0.4665], ["N", 0.5, 0.8333, 0.4665], ["N", 0.5, 0.3333, 0.4665], ["N", 0.6667, 0.6667, 0.4665], ["N", 0.8333, 1.0, 0.4665], ["N", 0.6667, 0.1667, 0.4665], ["N", 0.8333, 0.5, 0.4665], ["N", 0.0, 0.8333, 0.4665], ["N", 1.0, 0.3333, 0.4665], ["Ga", 0.1667, 0.6667, 0.4254], ["Ga", 0.3333, 1.0, 0.4254], ["Ga", 0.1667, 0.1667, 0.4254], ["Ga", 0.3333, 0.5, 0.4254], ["Ga", 0.5, 0.8333, 0.4254], ["Ga", 0.5, 0.3333, 0.4254], ["Ga", 0.6667, 0.6667, 0.4254], ["Ga", 0.8333, 1.0, 0.4254], ["Ga", 0.6667, 0.1667, 0.4254], ["Ga", 0.8333, 0.5, 0.4254], ["Ga", 0.0, 0.8333, 0.4254], ["Ga", 1.0, 0.3333, 0.4254], ["N", 0.0, 0.5, 0.412], ["N", 0.1667, 0.8333, 0.412], ["N", 0.0, 0.0, 0.412], ["N", 0.1667, 0.3333, 0.412], ["N", 0.3333, 0.6667, 0.412], ["N", 0.3333, 0.1667, 0.412], ["N", 0.5, 0.5, 0.412], ["N", 0.6667, 0.8333, 0.412], ["N", 0.5, 0.0, 0.412], ["N", 0.6667, 0.3333, 0.412], ["N", 0.8333, 0.6667, 0.412], ["N", 0.8333, 0.1667, 0.412], ["Ga", 0.0, 0.5, 0.3709], ["Ga", 0.1667, 0.8333, 0.3709], ["Ga", 0.0, 0.0, 0.3709], ["Ga", 0.1667, 0.3333, 0.3709], ["Ga", 0.3333, 0.6667, 0.3709], ["Ga", 0.3333, 0.1667, 0.3709], ["Ga", 0.5, 0.5, 0.3709], ["Ga", 0.6667, 0.8333, 0.3709], ["Ga", 0.5, 0.0, 0.3709], ["Ga", 0.6667, 0.3333, 0.3709], ["Ga", 0.8333, 0.6667, 0.3709], ["Ga", 0.8333, 0.1667, 0.3709], ["N", 0.1667, 0.6667, 0.3574], ["N", 0.3333, 1.0, 0.3574], ["N", 0.1667, 0.1667, 0.3574], ["N", 0.3333, 0.5, 0.3574], ["N", 0.5, 0.8333, 0.3574], ["N", 0.5, 0.3333, 0.3574], ["N", 0.6667, 0.6667, 0.3574], ["N", 0.8333, 1.0, 0.3574], ["N", 0.6667, 0.1667, 0.3574], ["N", 0.8333, 0.5, 0.3574], ["N", 0.0, 0.8333, 0.3574], ["N", 1.0, 0.3333, 0.3574], ["H", 0.3333, 1.0, 0.336], ["H", 0.1667, 0.1667, 0.336], ["H", 0.3333, 0.5, 0.336], ["H", 0.5, 0.8333, 0.336], ["H", 0.6667, 0.6667, 0.336], ["H", 0.6667, 0.1667, 0.336], ["H", 0.8333, 0.5, 0.336], ["H", 0.0, 0.8333, 0.336], ["H", 1.0, 0.3333, 0.336], ["Ga", 0.0058, 0.5015, 0.0042], ["Ga", 0.1687, 0.8295, 0.9974], ["Ga", 0.0159, 0.9982, 0.9975], ["Ga", 0.174, 0.3331, 0.0003], ["Ga", 0.3436, 0.6701, 0.0016], ["Ga", 0.3394, 0.1672, 0.0028], ["Ga", 0.5077, 0.5034, 0.0018], ["Ga", 0.6696, 0.8335, 0.9974], ["Ga", 0.5073, 0.0071, 0.001], ["Ga", 0.6741, 0.3371, 0.0025], ["Ga", 0.8414, 0.6796, 0.996], ["Ga", 0.8381, 0.1675, 0.9995], ["N", 0.1755, 0.6682, 0.014], ["N", 0.3333, 0.9965, 0.0128], ["N", 0.1717, 0.166, 0.014], ["N", 0.3385, 0.5023, 0.0143], ["N", 0.507, 0.8389, 0.0133], ["N", 0.5063, 0.3351, 0.0151], ["N", 0.6738, 0.6711, 0.0126], ["N", 0.8423, 0.9993, 0.0102], ["N", 0.6749, 0.1697, 0.015], ["N", 0.8405, 0.5106, 0.0132], ["N", 0.0073, 0.8314, 0.0135], ["N", 0.0067, 0.3322, 0.014], ["Ga", 0.1685, 0.6682, 0.0548], ["Ga", 0.3324, 0.9983, 0.0542], ["Ga", 0.1662, 0.1657, 0.0546], ["Ga", 0.3336, 0.5001, 0.0548], ["Ga", 0.5018, 0.8343, 0.0543], ["Ga", 0.5008, 0.3337, 0.0553], ["Ga", 0.669, 0.668, 0.0537], ["Ga", 0.835, 0.9995, 0.0528], ["Ga", 0.6681, 0.167, 0.0551], ["Ga", 0.834, 0.503, 0.0543], ["Ga", 0.0006, 0.8324, 0.0537], ["Ga", 0.0008, 0.3321, 0.0548], ["N", 0.0, 0.5, 0.068], ["N", 0.1667, 0.8333, 0.068], ["N", 0.0, 0.0, 0.068], ["N", 0.1667, 0.3333, 0.068], ["N", 0.3333, 0.6667, 0.068], ["N", 0.3333, 0.1667, 0.068], ["N", 0.5, 0.5, 0.068], ["N", 0.6667, 0.8333, 0.068], ["N", 0.5, 0.0, 0.068], ["N", 0.6667, 0.3333, 0.068], ["N", 0.8333, 0.6667, 0.068], ["N", 0.8333, 0.1667, 0.068], ["Ga", 0.0, 0.5, 0.109], ["Ga", 0.1667, 0.8333, 0.109], ["Ga", 0.0, 0.0, 0.109], ["Ga", 0.1667, 0.3333, 0.109], ["Ga", 0.3333, 0.6667, 0.109], ["Ga", 0.3333, 0.1667, 0.109], ["Ga", 0.5, 0.5, 0.109], ["Ga", 0.6667, 0.8333, 0.109], ["Ga", 0.5, 0.0, 0.109], ["Ga", 0.6667, 0.3333, 0.109], ["Ga", 0.8333, 0.6667, 0.109], ["Ga", 0.8333, 0.1667, 0.109], ["N", 0.1667, 0.6667, 0.1225], ["N", 0.3333, 1.0, 0.1225], ["N", 0.1667, 0.1667, 0.1225], ["N", 0.3333, 0.5, 0.1225], ["N", 0.5, 0.8333, 0.1225], ["N", 0.5, 0.3333, 0.1225], ["N", 0.6667, 0.6667, 0.1225], ["N", 0.8333, 1.0, 0.1225], ["N", 0.6667, 0.1667, 0.1225], ["N", 0.8333, 0.5, 0.1225], ["N", 0.0, 0.8333, 0.1225], ["N", 1.0, 0.3333, 0.1225], ["Ga", 0.1667, 0.6667, 0.1635], ["Ga", 0.3333, 1.0, 0.1635], ["Ga", 0.1667, 0.1667, 0.1635], ["Ga", 0.3333, 0.5, 0.1635], ["Ga", 0.5, 0.8333, 0.1635], ["Ga", 0.5, 0.3333, 0.1635], ["Ga", 0.6667, 0.6667, 0.1635], ["Ga", 0.8333, 1.0, 0.1635], ["Ga", 0.6667, 0.1667, 0.1635], ["Ga", 0.8333, 0.5, 0.1635], ["Ga", 0.0, 0.8333, 0.1635], ["Ga", 1.0, 0.3333, 0.1635], ["N", 0.0, 0.5, 0.177], ["N", 0.1667, 0.8333, 0.177], ["N", 0.0, 0.0, 0.177], ["N", 0.1667, 0.3333, 0.177], ["N", 0.3333, 0.6667, 0.177], ["N", 0.3333, 0.1667, 0.177], ["N", 0.5, 0.5, 0.177], ["N", 0.6667, 0.8333, 0.177], ["N", 0.5, 0.0, 0.177], ["N", 0.6667, 0.3333, 0.177], ["N", 0.8333, 0.6667, 0.177], ["N", 0.8333, 0.1667, 0.177], ["Ga", 0.0, 0.5, 0.2181], ["Ga", 0.1667, 0.8333, 0.2181], ["Ga", 0.0, 0.0, 0.2181], ["Ga", 0.1667, 0.3333, 0.2181], ["Ga", 0.3333, 0.6667, 0.2181], ["Ga", 0.3333, 0.1667, 0.2181], ["Ga", 0.5, 0.5, 0.2181], ["Ga", 0.6667, 0.8333, 0.2181], ["Ga", 0.5, 0.0, 0.2181], ["Ga", 0.6667, 0.3333, 0.2181], ["Ga", 0.8333, 0.6667, 0.2181], ["Ga", 0.8333, 0.1667, 0.2181], ["N", 0.1667, 0.6667, 0.2315], ["N", 0.3333, 1.0, 0.2315], ["N", 0.1667, 0.1667, 0.2315], ["N", 0.3333, 0.5, 0.2315], ["N", 0.5, 0.8333, 0.2315], ["N", 0.5, 0.3333, 0.2315], ["N", 0.6667, 0.6667, 0.2315], ["N", 0.8333, 1.0, 0.2315], ["N", 0.6667, 0.1667, 0.2315], ["N", 0.8333, 0.5, 0.2315], ["N", 0.0, 0.8333, 0.2315], ["N", 1.0, 0.3333, 0.2315], ["H", 0.3333, 1.0, 0.2529], ["H", 0.1667, 0.1667, 0.2529], ["H", 0.3333, 0.5, 0.2529], ["H", 0.5, 0.8333, 0.2529], ["H", 0.6667, 0.6667, 0.2529], ["H", 0.6667, 0.1667, 0.2529], ["H", 0.8333, 0.5, 0.2529], ["H", 0.0, 0.8333, 0.2529], ["H", 1.0, 0.3333, 0.2529], ["Si", 0.4374, 0.8488, 0.7873], ["O", 0.3668, 0.8511, 0.758], ["Ge", 0.5715, 0.6676, 0.7847], ["O", 0.6592, 0.4279, 0.7303], ["O", 0.7701, 0.5402, 0.6703], ["Si", 0.8158, 0.4526, 0.6496], ["O", 0.7619, 0.6997, 0.7199], ["Si", 0.0765, 0.7405, 0.8888], ["O", 0.1734, 0.4015, 0.6763], ["O", 0.5911, 0.2209, 0.9154], ["O", 0.6986, 0.3485, 0.9644], ["Si", 0.2322, 0.4615, 0.6447], ["O", 0.8997, 0.895, 0.8528], ["O", 0.4885, 0.4859, 0.9638], ["O", 0.4383, 0.7033, 0.7932], ["Ge", 0.9532, 0.2427, 0.8055], ["O", 0.5103, 0.5526, 0.7563], ["O", 0.5192, 0.8312, 0.684], ["O", 0.007, 0.7945, 0.6874], ["O", 0.8166, 0.0436, 0.878], ["O", 0.4995, 0.634, 0.9107], ["O", 0.5127, 0.5467, 0.6957], ["Si", 0.7275, 0.9641, 0.7906], ["O", 0.2249, 0.2722, 0.8279], ["Ge", 0.0512, 0.446, 0.8912], ["O", 0.0065, 0.5743, 0.8794], ["O", 0.3537, 0.1456, 0.7221], ["O", 0.8515, 0.3541, 0.6686], ["Si", 0.7535, 0.5783, 0.81], ["O", 0.7921, 0.8301, 0.6721], ["Ge", 0.2711, 0.7135, 0.7354], ["Si", 0.0767, 0.284, 0.6998], ["Si", 0.7404, 0.3113, 0.834], ["O", 0.5007, 0.878, 0.9154], ["O", 0.2141, 0.3286, 0.6271], ["O", 0.8657, 0.3892, 0.7607], ["Ge", 0.1691, 0.6289, 0.9471], ["O", 0.8585, 0.4329, 0.9186], ["O", 0.3825, 0.5967, 0.6532], ["Si", 0.9735, 0.8712, 0.9395], ["O", 0.6255, 0.1542, 0.8253], ["O", 0.2304, 0.1696, 0.7732], ["O", 0.9646, 0.277, 0.9088], ["O", 0.3775, 0.1448, 0.8232], ["Ge", 0.4376, 0.6512, 0.6874], ["Si", 0.8446, 0.0029, 0.8473], ["O", 0.7192, 0.8286, 0.7754], ["O", 0.3412, 0.6662, 0.9602], ["O", 0.9346, 0.5306, 0.6269], ["O", 0.475, 0.2828, 0.6757], ["O", 0.0123, 0.4887, 0.9645], ["O", 0.3719, 0.8858, 0.8142], ["O", 0.347, 0.1674, 0.6248], ["O", 0.1881, 0.5434, 0.6208], ["O", 0.7034, 0.4261, 0.8226], ["Ge", 0.2272, 0.1353, 0.8094], ["O", 0.0884, 0.9261, 0.7373], ["O", 0.0862, 0.9778, 0.9631], ["O", 0.7557, 0.3248, 0.8678], ["O", 0.8464, 0.1976, 0.9613], ["Si", 0.998, 0.8467, 0.8373], ["O", 0.3835, 0.2101, 0.9633], ["O", 0.3371, 0.6217, 0.7179], ["Ge", 0.8325, 0.8608, 0.637], ["O", 0.9665, 0.1473, 0.8331], ["Si", 0.8408, 0.2043, 0.6608], ["Si", 0.3705, 0.1271, 0.689], ["O", 0.2103, 0.7914, 0.7121], ["O", 0.0945, 0.8311, 0.8607], ["O", 0.166, 0.7733, 0.9598], ["Ge", 0.8429, 0.3438, 0.9501], ["O", 0.594, 0.9763, 0.7823], ["O", 0.7185, 0.9386, 0.8247], ["O", 0.8396, 0.7178, 0.6249], ["O", 0.9355, 0.9817, 0.9226], ["O", 0.1269, 0.1836, 0.8813], ["O", 0.1349, 0.4143, 0.8627], ["O", 0.6848, 0.0916, 0.6684], ["O", 0.7831, 0.5873, 0.7768], ["O", 0.6425, 0.4897, 0.8923], ["O", 0.3771, 0.424, 0.8677], ["O", 0.5185, 0.0422, 0.9637], ["O", 0.9406, 0.1764, 0.6818], ["Ge", 0.5182, 0.9599, 0.6628], ["O", 0.8868, 0.3414, 0.8203], ["Ge", 0.388, 0.926, 0.8999], ["O", 0.8617, 0.1077, 0.781], ["O", 0.3751, 0.3338, 0.9191], ["Ge", 0.1962, 0.1087, 0.7386], ["Ge", 0.4931, 0.3274, 0.6407], ["O", 0.8971, 0.694, 0.8243], ["Ge", 0.8187, 0.5091, 0.7489], ["O", 0.6354, 0.8192, 0.9597], ["Ge", 0.7047, 0.3742, 0.898], ["Ge", 0.4496, 0.0425, 0.8329], ["Ge", 0.8253, 0.7037, 0.6859], ["Ge", 0.0384, 0.4231, 0.7561], ["O", 0.7031, 0.887, 0.6238], ["O", 0.0906, 0.9627, 0.8139], ["O", 0.1738, 0.5354, 0.9184], ["O", 0.4198, 0.0184, 0.6815], ["Si", 0.0677, 0.7937, 0.7184], ["O", 0.0101, 0.7902, 0.9139], ["O", 0.6622, 0.3441, 0.6302], ["O", 0.8788, 0.2036, 0.6283], ["O", 0.0157, 0.0082, 0.6277], ["O", 0.4647, 0.9383, 0.6283], ["O", 0.2101, 0.3167, 0.9631], ["Si", 0.212, 0.3188, 0.8602], ["Ge", 0.5999, 0.5493, 0.7266], ["Ge", 0.5011, 0.7482, 0.9363], ["O", 0.0895, 0.3539, 0.7838], ["O", 0.3367, 0.0211, 0.9212], ["Ge", 0.1792, 0.0187, 0.6402], ["O", 0.2305, 0.7714, 0.8978], ["O", 0.1548, 0.599, 0.7602], ["Si", 0.3586, 0.3438, 0.9523], ["O", 0.5117, 0.477, 0.6267], ["O", 0.1731, 0.8732, 0.6269], ["O", 0.2142, 0.0708, 0.6747], ["O", 0.1394, 0.2023, 0.7178], ["O", 0.6226, 0.6067, 0.8136], ["Ge", 0.4784, 0.4777, 0.8977], ["O", 0.8548, 0.7444, 0.9591], ["Ge", 0.9663, 0.12, 0.9001], ["O", 0.9636, 0.6412, 0.7319], ["O", 0.0389, 0.3684, 0.7224], ["O", 0.4523, 0.0096, 0.8683], ["Ge", 0.4723, 0.1383, 0.9428]]}, "structure_after_r2scan": {"lattice_angstrom": [[9.567, 5.524, 0.0], [-9.567, 5.524, 0.0], [0.0, 0.0, 47.64]], "sites_fractional": [["Ga", 0.0043, 0.5041, 0.5953], ["Ga", 0.1643, 0.8388, 0.589], ["Ga", 0.9982, 0.0021, 0.5856], ["Ga", 0.166, 0.3334, 0.5897], ["Ga", 0.3136, 0.655, 0.5898], ["Ga", 0.3341, 0.1669, 0.5848], ["Ga", 0.4996, 0.5015, 0.5882], ["Ga", 0.6615, 0.8354, 0.5859], ["Ga", 0.4932, 0.9909, 0.5912], ["Ga", 0.6689, 0.3359, 0.5883], ["Ga", 0.8329, 0.6687, 0.5884], ["Ga", 0.8361, 0.17, 0.591], ["N", 0.1588, 0.6712, 0.5761], ["N", 0.3347, 0.0001, 0.575], ["N", 0.1664, 0.1675, 0.5748], ["N", 0.3325, 0.5002, 0.5756], ["N", 0.4877, 0.8243, 0.576], ["N", 0.5016, 0.3343, 0.5749], ["N", 0.6636, 0.6676, 0.5748], ["N", 0.8343, 0.0061, 0.5743], ["N", 0.6628, 0.1627, 0.5781], ["N", 0.8319, 0.5011, 0.5756], ["N", 0.9987, 0.836, 0.5743], ["N", 0.0004, 0.3376, 0.5767], ["Ga", 0.1644, 0.6664, 0.5352], ["Ga", 0.3336, 0.9987, 0.5343], ["Ga", 0.1662, 0.1675, 0.5338], ["Ga", 0.3333, 0.5005, 0.5347], ["Ga", 0.4971, 0.8315, 0.5348], ["Ga", 0.5014, 0.3343, 0.5339], ["Ga", 0.6666, 0.6664, 0.5342], ["Ga", 0.8338, 0.0019, 0.5338], ["Ga", 0.6661, 0.1655, 0.5356], ["Ga", 0.8343, 0.5004, 0.5351], ["Ga", 0.9999, 0.833, 0.5339], ["Ga", 0.9999, 0.335, 0.5358], ["N", 0.0, 0.5, 0.521], ["N", 0.1667, 0.8333, 0.521], ["N", 0.0, 0.0, 0.521], ["N", 0.1667, 0.3333, 0.521], ["N", 0.3333, 0.6667, 0.521], ["N", 0.3333, 0.1667, 0.521], ["N", 0.5, 0.5, 0.521], ["N", 0.6667, 0.8333, 0.521], ["N", 0.5, 0.0, 0.521], ["N", 0.6667, 0.3333, 0.521], ["N", 0.8333, 0.6667, 0.521], ["N", 0.8333, 0.1667, 0.521], ["Ga", 0.0, 0.5, 0.4799], ["Ga", 0.1667, 0.8333, 0.4799], ["Ga", 0.0, 0.0, 0.4799], ["Ga", 0.1667, 0.3333, 0.4799], ["Ga", 0.3333, 0.6667, 0.4799], ["Ga", 0.3333, 0.1667, 0.4799], ["Ga", 0.5, 0.5, 0.4799], ["Ga", 0.6667, 0.8333, 0.4799], ["Ga", 0.5, 0.0, 0.4799], ["Ga", 0.6667, 0.3333, 0.4799], ["Ga", 0.8333, 0.6667, 0.4799], ["Ga", 0.8333, 0.1667, 0.4799], ["N", 0.1667, 0.6667, 0.4665], ["N", 0.3333, 1.0, 0.4665], ["N", 0.1667, 0.1667, 0.4665], ["N", 0.3333, 0.5, 0.4665], ["N", 0.5, 0.8333, 0.4665], ["N", 0.5, 0.3333, 0.4665], ["N", 0.6667, 0.6667, 0.4665], ["N", 0.8333, 1.0, 0.4665], ["N", 0.6667, 0.1667, 0.4665], ["N", 0.8333, 0.5, 0.4665], ["N", 0.0, 0.8333, 0.4665], ["N", 1.0, 0.3333, 0.4665], ["Ga", 0.1667, 0.6667, 0.4254], ["Ga", 0.3333, 1.0, 0.4254], ["Ga", 0.1667, 0.1667, 0.4254], ["Ga", 0.3333, 0.5, 0.4254], ["Ga", 0.5, 0.8333, 0.4254], ["Ga", 0.5, 0.3333, 0.4254], ["Ga", 0.6667, 0.6667, 0.4254], ["Ga", 0.8333, 1.0, 0.4254], ["Ga", 0.6667, 0.1667, 0.4254], ["Ga", 0.8333, 0.5, 0.4254], ["Ga", 0.0, 0.8333, 0.4254], ["Ga", 1.0, 0.3333, 0.4254], ["N", 0.0, 0.5, 0.412], ["N", 0.1667, 0.8333, 0.412], ["N", 0.0, 0.0, 0.412], ["N", 0.1667, 0.3333, 0.412], ["N", 0.3333, 0.6667, 0.412], ["N", 0.3333, 0.1667, 0.412], ["N", 0.5, 0.5, 0.412], ["N", 0.6667, 0.8333, 0.412], ["N", 0.5, 0.0, 0.412], ["N", 0.6667, 0.3333, 0.412], ["N", 0.8333, 0.6667, 0.412], ["N", 0.8333, 0.1667, 0.412], ["Ga", 0.0, 0.5, 0.3709], ["Ga", 0.1667, 0.8333, 0.3709], ["Ga", 0.0, 0.0, 0.3709], ["Ga", 0.1667, 0.3333, 0.3709], ["Ga", 0.3333, 0.6667, 0.3709], ["Ga", 0.3333, 0.1667, 0.3709], ["Ga", 0.5, 0.5, 0.3709], ["Ga", 0.6667, 0.8333, 0.3709], ["Ga", 0.5, 0.0, 0.3709], ["Ga", 0.6667, 0.3333, 0.3709], ["Ga", 0.8333, 0.6667, 0.3709], ["Ga", 0.8333, 0.1667, 0.3709], ["N", 0.1667, 0.6667, 0.3574], ["N", 0.3333, 1.0, 0.3574], ["N", 0.1667, 0.1667, 0.3574], ["N", 0.3333, 0.5, 0.3574], ["N", 0.5, 0.8333, 0.3574], ["N", 0.5, 0.3333, 0.3574], ["N", 0.6667, 0.6667, 0.3574], ["N", 0.8333, 1.0, 0.3574], ["N", 0.6667, 0.1667, 0.3574], ["N", 0.8333, 0.5, 0.3574], ["N", 0.0, 0.8333, 0.3574], ["N", 1.0, 0.3333, 0.3574], ["H", 0.3333, 1.0, 0.336], ["H", 0.1667, 0.1667, 0.336], ["H", 0.3333, 0.5, 0.336], ["H", 0.5, 0.8333, 0.336], ["H", 0.6667, 0.6667, 0.336], ["H", 0.6667, 0.1667, 0.336], ["H", 0.8333, 0.5, 0.336], ["H", 0.0, 0.8333, 0.336], ["H", 1.0, 0.3333, 0.336], ["Ga", 0.9999, 0.4987, 0.0043], ["Ga", 0.1654, 0.8279, 0.9982], ["Ga", 0.0118, 0.9977, 0.9974], ["Ga", 0.1698, 0.3323, 0.0007], ["Ga", 0.3397, 0.668, 0.0016], ["Ga", 0.3357, 0.1662, 0.0028], ["Ga", 0.5036, 0.501, 0.0013], ["Ga", 0.6647, 0.8316, 0.9968], ["Ga", 0.5028, 0.006, 0.0007], ["Ga", 0.6718, 0.3364, 0.0021], ["Ga", 0.8378, 0.6793, 0.996], ["Ga", 0.8342, 0.1652, 0.9995], ["N", 0.1713, 0.6654, 0.0139], ["N", 0.3299, 0.996, 0.0131], ["N", 0.1685, 0.1652, 0.0141], ["N", 0.3358, 0.5012, 0.0143], ["N", 0.503, 0.8378, 0.013], ["N", 0.5035, 0.3335, 0.0147], ["N", 0.6693, 0.6696, 0.0123], ["N", 0.8379, 0.997, 0.0101], ["N", 0.6709, 0.1679, 0.0147], ["N", 0.8372, 0.5105, 0.0134], ["N", 0.0043, 0.8314, 0.0134], ["N", 0.0024, 0.3308, 0.014], ["Ga", 0.1679, 0.6676, 0.0548], ["Ga", 0.3321, 0.9984, 0.0544], ["Ga", 0.1658, 0.1656, 0.0547], ["Ga", 0.3334, 0.5, 0.0549], ["Ga", 0.5013, 0.8343, 0.0542], ["Ga", 0.5006, 0.3337, 0.0552], ["Ga", 0.6681, 0.6678, 0.0536], ["Ga", 0.8341, 0.9989, 0.0528], ["Ga", 0.6674, 0.1667, 0.0549], ["Ga", 0.8333, 0.503, 0.0544], ["Ga", 0.0002, 0.8325, 0.0538], ["Ga", 0.0002, 0.3319, 0.0549], ["N", 0.0, 0.5, 0.068], ["N", 0.1667, 0.8333, 0.068], ["N", 0.0, 0.0, 0.068], ["N", 0.1667, 0.3333, 0.068], ["N", 0.3333, 0.6667, 0.068], ["N", 0.3333, 0.1667, 0.068], ["N", 0.5, 0.5, 0.068], ["N", 0.6667, 0.8333, 0.068], ["N", 0.5, 0.0, 0.068], ["N", 0.6667, 0.3333, 0.068], ["N", 0.8333, 0.6667, 0.068], ["N", 0.8333, 0.1667, 0.068], ["Ga", 0.0, 0.5, 0.109], ["Ga", 0.1667, 0.8333, 0.109], ["Ga", 0.0, 0.0, 0.109], ["Ga", 0.1667, 0.3333, 0.109], ["Ga", 0.3333, 0.6667, 0.109], ["Ga", 0.3333, 0.1667, 0.109], ["Ga", 0.5, 0.5, 0.109], ["Ga", 0.6667, 0.8333, 0.109], ["Ga", 0.5, 0.0, 0.109], ["Ga", 0.6667, 0.3333, 0.109], ["Ga", 0.8333, 0.6667, 0.109], ["Ga", 0.8333, 0.1667, 0.109], ["N", 0.1667, 0.6667, 0.1225], ["N", 0.3333, 1.0, 0.1225], ["N", 0.1667, 0.1667, 0.1225], ["N", 0.3333, 0.5, 0.1225], ["N", 0.5, 0.8333, 0.1225], ["N", 0.5, 0.3333, 0.1225], ["N", 0.6667, 0.6667, 0.1225], ["N", 0.8333, 1.0, 0.1225], ["N", 0.6667, 0.1667, 0.1225], ["N", 0.8333, 0.5, 0.1225], ["N", 0.0, 0.8333, 0.1225], ["N", 1.0, 0.3333, 0.1225], ["Ga", 0.1667, 0.6667, 0.1635], ["Ga", 0.3333, 1.0, 0.1635], ["Ga", 0.1667, 0.1667, 0.1635], ["Ga", 0.3333, 0.5, 0.1635], ["Ga", 0.5, 0.8333, 0.1635], ["Ga", 0.5, 0.3333, 0.1635], ["Ga", 0.6667, 0.6667, 0.1635], ["Ga", 0.8333, 1.0, 0.1635], ["Ga", 0.6667, 0.1667, 0.1635], ["Ga", 0.8333, 0.5, 0.1635], ["Ga", 0.0, 0.8333, 0.1635], ["Ga", 1.0, 0.3333, 0.1635], ["N", 0.0, 0.5, 0.177], ["N", 0.1667, 0.8333, 0.177], ["N", 0.0, 0.0, 0.177], ["N", 0.1667, 0.3333, 0.177], ["N", 0.3333, 0.6667, 0.177], ["N", 0.3333, 0.1667, 0.177], ["N", 0.5, 0.5, 0.177], ["N", 0.6667, 0.8333, 0.177], ["N", 0.5, 0.0, 0.177], ["N", 0.6667, 0.3333, 0.177], ["N", 0.8333, 0.6667, 0.177], ["N", 0.8333, 0.1667, 0.177], ["Ga", 0.0, 0.5, 0.2181], ["Ga", 0.1667, 0.8333, 0.2181], ["Ga", 0.0, 0.0, 0.2181], ["Ga", 0.1667, 0.3333, 0.2181], ["Ga", 0.3333, 0.6667, 0.2181], ["Ga", 0.3333, 0.1667, 0.2181], ["Ga", 0.5, 0.5, 0.2181], ["Ga", 0.6667, 0.8333, 0.2181], ["Ga", 0.5, 0.0, 0.2181], ["Ga", 0.6667, 0.3333, 0.2181], ["Ga", 0.8333, 0.6667, 0.2181], ["Ga", 0.8333, 0.1667, 0.2181], ["N", 0.1667, 0.6667, 0.2315], ["N", 0.3333, 1.0, 0.2315], ["N", 0.1667, 0.1667, 0.2315], ["N", 0.3333, 0.5, 0.2315], ["N", 0.5, 0.8333, 0.2315], ["N", 0.5, 0.3333, 0.2315], ["N", 0.6667, 0.6667, 0.2315], ["N", 0.8333, 1.0, 0.2315], ["N", 0.6667, 0.1667, 0.2315], ["N", 0.8333, 0.5, 0.2315], ["N", 0.0, 0.8333, 0.2315], ["N", 1.0, 0.3333, 0.2315], ["H", 0.3333, 1.0, 0.2529], ["H", 0.1667, 0.1667, 0.2529], ["H", 0.3333, 0.5, 0.2529], ["H", 0.5, 0.8333, 0.2529], ["H", 0.6667, 0.6667, 0.2529], ["H", 0.6667, 0.1667, 0.2529], ["H", 0.8333, 0.5, 0.2529], ["H", 0.0, 0.8333, 0.2529], ["H", 1.0, 0.3333, 0.2529], ["Si", 0.4068, 0.8525, 0.7864], ["O", 0.341, 0.851, 0.7563], ["Ge", 0.5376, 0.6697, 0.7855], ["O", 0.6296, 0.4287, 0.7304], ["O", 0.7504, 0.5357, 0.6707], ["Si", 0.7993, 0.4494, 0.6502], ["O", 0.7329, 0.7004, 0.7197], ["Si", 0.0538, 0.742, 0.8865], ["O", 0.1515, 0.3986, 0.6761], ["O", 0.5708, 0.2186, 0.9163], ["O", 0.7, 0.3512, 0.9645], ["Si", 0.2138, 0.4571, 0.6446], ["O", 0.8654, 0.9021, 0.8531], ["O", 0.4783, 0.4799, 0.9634], ["O", 0.4053, 0.7068, 0.7936], ["Ge", 0.9233, 0.2478, 0.8065], ["O", 0.4817, 0.5621, 0.7559], ["O", 0.4899, 0.8289, 0.6849], ["O", 0.978, 0.7951, 0.688], ["O", 0.7917, 0.0503, 0.8811], ["O", 0.4887, 0.631, 0.9105], ["O", 0.4831, 0.5436, 0.6962], ["Si", 0.6967, 0.9673, 0.7927], ["O", 0.1913, 0.2733, 0.8277], ["Ge", 0.0257, 0.4494, 0.8919], ["O", 0.9775, 0.5737, 0.8786], ["O", 0.3342, 0.1427, 0.7224], ["O", 0.8288, 0.3468, 0.6695], ["Si", 0.7152, 0.5766, 0.8108], ["O", 0.7617, 0.8208, 0.6709], ["Ge", 0.2412, 0.7117, 0.7344], ["Si", 0.0569, 0.283, 0.7001], ["Si", 0.7101, 0.3139, 0.8339], ["O", 0.473, 0.8663, 0.9152], ["O", 0.2028, 0.3263, 0.6274], ["O", 0.8369, 0.3862, 0.759], ["Ge", 0.157, 0.6272, 0.9481], ["O", 0.842, 0.4228, 0.9173], ["O", 0.3632, 0.5939, 0.653], ["Si", 0.9619, 0.8721, 0.9393], ["O", 0.5912, 0.1645, 0.8221], ["O", 0.2183, 0.1698, 0.7739], ["O", 0.958, 0.2834, 0.9115], ["O", 0.3321, 0.1356, 0.8294], ["Ge", 0.4101, 0.6487, 0.6874], ["Si", 0.8119, 0.0122, 0.8495], ["O", 0.6912, 0.8301, 0.779], ["O", 0.3282, 0.6588, 0.9603], ["O", 0.9195, 0.5254, 0.6277], ["O", 0.4546, 0.2861, 0.6763], ["O", 0.0025, 0.4843, 0.9643], ["O", 0.3384, 0.895, 0.812], ["O", 0.3363, 0.1664, 0.6252], ["O", 0.1714, 0.5386, 0.6206], ["O", 0.6739, 0.4341, 0.827], ["Ge", 0.1969, 0.1356, 0.8104], ["O", 0.0649, 0.9299, 0.7376], ["O", 0.0754, 0.981, 0.9622], ["O", 0.726, 0.3089, 0.8678], ["O", 0.8356, 0.1893, 0.9612], ["Si", 0.96, 0.852, 0.8368], ["O", 0.368, 0.2042, 0.9627], ["O", 0.3017, 0.6161, 0.7166], ["Ge", 0.8193, 0.8587, 0.6367], ["O", 0.9321, 0.1593, 0.8358], ["Si", 0.8252, 0.2016, 0.6605], ["Si", 0.3533, 0.1288, 0.6892], ["O", 0.1795, 0.7902, 0.7116], ["O", 0.0554, 0.8311, 0.8595], ["O", 0.157, 0.7738, 0.9603], ["Ge", 0.8359, 0.3364, 0.9492], ["O", 0.5649, 0.9771, 0.7822], ["O", 0.684, 0.9505, 0.8272], ["O", 0.8294, 0.7169, 0.625], ["O", 0.9191, 0.9788, 0.9222], ["O", 0.1026, 0.1825, 0.8811], ["O", 0.1089, 0.4158, 0.8636], ["O", 0.6699, 0.0808, 0.6657], ["O", 0.7422, 0.5714, 0.7779], ["O", 0.6209, 0.482, 0.8917], ["O", 0.3511, 0.4219, 0.8677], ["O", 0.4991, 0.036, 0.9633], ["O", 0.9218, 0.1721, 0.6823], ["Ge", 0.4988, 0.9572, 0.6622], ["O", 0.855, 0.3493, 0.8189], ["Ge", 0.3691, 0.9182, 0.8972], ["O", 0.8332, 0.1083, 0.783], ["O", 0.3554, 0.3289, 0.9187], ["Ge", 0.1788, 0.1109, 0.7391], ["Ge", 0.4798, 0.3281, 0.6412], ["O", 0.8574, 0.7023, 0.8233], ["Ge", 0.7887, 0.5074, 0.7493], ["O", 0.6204, 0.8166, 0.9592], ["Ge", 0.6834, 0.3672, 0.8979], ["Ge", 0.422, 0.0445, 0.8328], ["Ge", 0.797, 0.6985, 0.686], ["Ge", 0.0105, 0.4215, 0.7556], ["O", 0.6946, 0.8899, 0.6227], ["O", 0.051, 0.968, 0.8132], ["O", 0.1585, 0.5514, 0.9168], ["O", 0.4084, 0.0263, 0.6803], ["Si", 0.0392, 0.7953, 0.719], ["O", 0.9995, 0.7909, 0.914], ["O", 0.6474, 0.3414, 0.6306], ["O", 0.8729, 0.2114, 0.6283], ["O", 0.0036, 0.0065, 0.6279], ["O", 0.4451, 0.9286, 0.6276], ["O", 0.1992, 0.3177, 0.9632], ["Si", 0.1846, 0.3197, 0.8604], ["Ge", 0.5718, 0.5511, 0.7271], ["Ge", 0.4857, 0.7432, 0.9359], ["O", 0.0593, 0.3548, 0.7842], ["O", 0.316, 0.0109, 0.919], ["Ge", 0.1674, 0.0183, 0.6404], ["O", 0.2122, 0.7733, 0.8899], ["O", 0.1265, 0.5978, 0.7594], ["Si", 0.3454, 0.3397, 0.9521], ["O", 0.5009, 0.4781, 0.6268], ["O", 0.1615, 0.8731, 0.627], ["O", 0.1961, 0.0682, 0.675], ["O", 0.1261, 0.2087, 0.7185], ["O", 0.5792, 0.597, 0.8135], ["Ge", 0.4571, 0.4716, 0.8971], ["O", 0.8459, 0.746, 0.9595], ["Ge", 0.9474, 0.1216, 0.9015], ["O", 0.9344, 0.6469, 0.7338], ["O", 0.0133, 0.3644, 0.7223], ["O", 0.4517, 0.0075, 0.8667], ["Ge", 0.4464, 0.124, 0.9418]]}, "definitions": "The barrier for holes is the channel's valence edge less the insulator's, and that for electrons is the insulator's conduction edge less the channel's. By our own rule, the glass's valence edge passes over one filled level for every 20 anions, which in oxides usually puts it 0.2 to 0.7 eV under the highest, and with nitrogen can put it further. Its conduction edge passes over up to as many empty levels that are spread over fewer than ten atoms.", "run_times": ["r²SCAN and HSE06 on the channel's crystal (4 atoms): 11 s on 16 vCPUs (Intel Xeon).", "melt, quench and vibrations of the glass with PET-MAD, 6 runs (114 atoms): 2,387 to 2,602 s each on 4 vCPUs (AMD EPYC).", "r²SCAN relaxation of the glass in the DFT code, 6 runs (114 atoms): 89 to 183 s each on 16 vCPUs (AMD EPYC).", "levels of the glass in the DFT code, once with HSE06 and twice with dielectric-dependent PBE0, 6 runs (114 atoms): 333 to 648 s each on 16 vCPUs (AMD EPYC, Intel Xeon).", "melt and quench of the insulator on the channel with PET-MAD, 10 runs (297 atoms): 989 to 3,298 s each on 16 vCPUs (AMD EPYC, Intel Xeon).", "r²SCAN relaxation of the stack in the DFT code, 10 runs (387 atoms): 531 to 1,775 s each on 16 vCPUs (AMD EPYC, Intel Xeon)."]}